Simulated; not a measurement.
{"formula": "C4H6ClCuN10", "space_group": "P2/c", "property": "Seebeck coefficient against doping and temperature", "of": {"carriers": "holes"}, "method": {"name": "Boltzmann equation at a constant relaxation time, on HSE06's bands with spin–orbit coupling, as our own script fitted them to its levels and r²SCAN's", "program": "The DFT code and BoltzTraP2 26.3.1", "known_error": "In our tests on 16 doped crystals with gaps under 1 eV in r²SCAN, it missed 66 measured coefficients by 20 μV/K in the median, and nine in ten by under 70."}, "notes": ["BoltzTraP2 interpolated the bands from 43 k-points that symmetry leaves distinct, and misses further points near the edges by about 4 meV.", "Each mass is that of one parabolic band with as many holes and the same conductivity or Seebeck coefficient. Those are of the holes alone, and count the undoped crystal's own among them.", "The values without an axis are for grains of all orientations side by side. In so low a symmetry the axes are the conductivity's principal ones, which are found anew at each doping and temperature.", "While one sign of carrier conducts, the coefficient depends on how the relaxation time changes with energy, and not on its length. The second set of values has scattering in proportion to the density of states, which in doped crystals missed measurements by more, nearly always falling short, and sometimes had the wrong sign.", "Doping only moves the Fermi level in the static crystal's bands, which is crude at 10²¹ per cm³. Phonon drag and polarons are left out, and whether the crystal can be so doped or so heated isn't calculated.", "The remaining notes are on the crystal's structure and ground state.", "r²SCAN+rVV10 puts Cu's and Ag's filled d levels too high, so such a compound's gap is typically 0.6 to 1.1 eV too narrow, and can close."], "caution": "Some of these results are doubtful; see the notes after them.", "values": {"net_doping_per_cm3": [1e+18, 1e+19, 1e+20, 1e+21], "seebeck_coefficient_microvolt_per_K": {"300 K": [693, 495, 297, 102], "600 K": [753, 555, 357, 160], "900 K": [578, 590, 394, 198]}, "seebeck_coefficient_with_scattering_by_density_of_states_microvolt_per_K": {"300 K": [660, 462, 265, 84], "600 K": [736, 538, 340, 148], "900 K": [544, 576, 381, 186]}, "seebeck_coefficient_by_axis_microvolt_per_K": {"best conducting": {"300 K": [685, 487, 288, 96], "600 K": [756, 558, 360, 168], "900 K": [547, 604, 410, 218]}, "second": {"300 K": [697, 499, 300, 97], "600 K": [739, 540, 341, 138], "900 K": [583, 560, 364, 160]}, "third": {"300 K": [734, 536, 341, 166], "600 K": [797, 599, 400, 200], "900 K": [725, 611, 413, 210]}}, "conductivity_over_relaxation_time_1e18_per_ohm_m_s": {"300 K": [0.0027, 0.027, 0.26, 1.9], "600 K": [0.0016, 0.016, 0.16, 1.3], "900 K": [0.0015, 0.012, 0.11, 1.0]}, "conductivity_over_relaxation_time_by_axis_1e18_per_ohm_m_s": {"best conducting": {"300 K": [0.0043, 0.043, 0.41, 2.9], "600 K": [0.0024, 0.024, 0.24, 2.0], "900 K": [0.0024, 0.018, 0.18, 1.6]}, "second": {"300 K": [0.0033, 0.033, 0.32, 2.5], "600 K": [0.0019, 0.019, 0.18, 1.5], "900 K": [0.0015, 0.012, 0.12, 1.0]}, "third": {"300 K": [0.00055, 0.0055, 0.054, 0.48], "600 K": [0.00047, 0.0047, 0.047, 0.46], "900 K": [0.00047, 0.004, 0.04, 0.38]}}, "undoped_seebeck_coefficient_microvolt_per_K": {"900 K": -38}, "undoped_seebeck_coefficient_with_scattering_by_density_of_states_microvolt_per_K": {"900 K": -89}, "undoped_seebeck_coefficient_by_axis_microvolt_per_K": {"best conducting": {"900 K": -131}, "second": {"900 K": 34}, "third": {"900 K": 410}}, "undoped_conductivity_over_relaxation_time_1e18_per_ohm_m_s": {"900 K": 0.00096}, "undoped_conductivity_over_relaxation_time_by_axis_1e18_per_ohm_m_s": {"best conducting": {"900 K": 0.0017}, "second": {"900 K": 0.00092}, "third": {"900 K": 0.00021}}, "undoped_carriers_of_each_sign_per_cm3": {"900 K": 3.9e+17}, "fermi_level_below_the_valence_band_top_eV": {"300 K": [-0.16, -0.1, -0.04, 0.03], "600 K": [-0.38, -0.26, -0.14, 0.0], "900 K": [-0.59, -0.42, -0.24, -0.05]}, "conductivity_mass_in_electron_masses": {"300 K": [10, 10, 11, 14], "600 K": [18, 18, 18, 21], "900 K": [25, 25, 25, 28]}, "seebeck_mass_in_electron_masses": {"300 K": [4.7, 4.7, 4.6, 3.7], "600 K": [3.7, 3.7, 3.7, 3.4], "900 K": [3.3, 3.3, 3.3, 3.1]}, "highest_power_factor_over_relaxation_time_1e10_W_per_m_K2_s": {"300 K": 3.1, "600 K": 3.5, "900 K": 4.0}, "doping_at_that_power_factor_per_cm3": {"300 K": 3e+20, "600 K": 7e+20, "900 K": 1e+21}, "seebeck_coefficient_at_that_power_factor_microvolt_per_K": {"300 K": 195, "600 K": 192, "900 K": 198}, "gap_of_these_bands_eV": 1.34}, "structure": {"cell": {"a": 8.542, "b": 6.125, "c": 9.855, "beta": 107.14}, "sites": [["Cu", "2e", 0, 0.2097, 0.25], ["C", "4g", 0.1748, 0.0786, 0.9652], ["C", "4g", 0.3228, 0.4006, 0.0996], ["N", "4g", 0.0538, 0.0735, 0.0281], ["N", "4g", 0.189, 0.0409, 0.3561], ["N", "4g", 0.2987, 0.2221, 0.9991], ["N", "4g", 0.3225, 0.0341, 0.825], ["N", "4g", 0.3883, 0.1927, 0.9106], ["H", "4g", 0.2132, 0.4974, 0.5712], ["H", "4g", 0.3411, 0.3338, 0.2055], ["H", "4g", 0.4288, 0.494, 0.094], ["Cl", "2e", 0, 0.5667, 0.25]], "relaxed_in": "r²SCAN+rVV10", "starting_structure": "a measured one from the Crystallography Open Database"}, "ground_state": {"method": "r²SCAN+rVV10", "program": "dft", "energy_above_hull_meV_per_atom": 385, "magnetic_order": "none"}, "notes_on_the_results": {"notes": ["The holes are so heavy that they may hop rather than move in bands, which the calculation assumes.", "The bands are r²SCAN's, corrected by a fit to HSE06's own levels at 60 k-points. Near the edges the fit misses a point that is left out of it by about 20 meV, on average.", "The bands have a gap of 1.34 eV, against a gap of 0.45 eV in r²SCAN with spin–orbit coupling.", "Within 0.3 eV of their top, the valence bands have maxima at the zone-boundary point k = (0.5, 0, 0) (one valley), at a point near k = (0, 0, 0.42) (2 valleys, 0.02 eV lower), at the zone-boundary point k = (0.5, 0, −0.5) (one valley, 0.12 eV lower), at the zone-boundary point k = (0.5, 0, 0) (one valley, 0.26 eV lower) and further off at other points. Here k is in the reciprocal axes of the conventional cell. Near the valence band's top the fit misses one of HSE06's own levels by 68 meV, so a valley there may be only the fit's, and the holes' masses and coefficients may be well off. Valleys with a barrier of under 15 meV between them count as one.", "The undoped crystal's own electrons and holes change the coefficient by 10 μV/K or more up to 10¹⁸ per cm³ at 900 K, and the second set's often at heavier doping and lower temperature too. Those values hang on the gap, and on giving electrons and holes the same relaxation time.", "The undoped values hang on the gap, and the coefficient above all on the assumption that electrons and holes have the same relaxation time. At 300 and 600 K the gap is too wide for the sums to give them.", "The highest power factor is sought among the dopings of 10¹⁷ to 10²¹ per cm³ that give the coefficient the carriers' own sign, and leave the Fermi level within 0.5 eV of the gap. At 900 K it is still rising at one of those limits."]}, "run_times": {"this_property": ["r²SCAN single point, 2 runs (44 atoms): 9 s (24 k-points) and 12 s (80 k-points) on 16 vCPUs (AMD EPYC).", "r²SCAN single point with band energies, 2 runs (44 atoms, 48 k-points): 10 s (bands at 17 k-points) and 26 s (bands at 99 k-points) on 16 vCPUs (AMD EPYC).", "r²SCAN+SOC single point with band energies, 7 runs (44 atoms, 36 k-points): from 28 s (bands at 5 k-points) to 83 s (bands at 73 k-points) on 16 vCPUs (Intel Xeon), summing to 6.7 min.", "Gaussian-process model of a hybrid's correction to the bands, 5 runs: 1 to 2 s each on 4 vCPUs (AMD EPYC), summing to 8 s.", "HSE06+SOC single point with band energies, 9 runs (44 atoms, 12 k-points, bands at 6 k-points, light settings): 2.3 to 4.0 min each on 32 vCPUs (Intel Xeon), summing to 28 min.", "BoltzTraP2, band interpolation and Boltzmann transport (44 atoms, 10 bands, 43 irreducible k-points): 8 s on 4 vCPUs (AMD EPYC).", "BoltzTraP2, band interpolation and search for valleys (44 atoms, 10 bands, 43 irreducible k-points): 4 s on 4 vCPUs (AMD EPYC).", "Together these used 17 vCPU-hours."]}}